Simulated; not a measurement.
{"formula": "GaTeS3", "space_group": "P2_1/c", "property": "effective masses", "method": {"name": "r²SCAN+rVV10 without spin–orbit coupling or phonons, as the bare bands' conductivity masses, averaged over each edge's carriers at 300 K", "program": "The DFT code and BoltzTraP2 26.3.1", "known_error": "In our tests against HSE06 with spin–orbit coupling, r²SCAN's mean masses were 8% off for the electrons of 12 semiconductors and 13% off for the holes of nine, which were mostly too light."}, "notes": ["A carrier's mass is the harmonic mean over directions.", "The distance to the next band is the least at one k-point, among the states within 0.1 eV of the edge.", "Spin–orbit coupling on its heavy atoms can change the masses markedly.", "Spin–orbit coupling splits a degenerate valence top, and can make the holes' density-of-states mass lighter.", "Coordinates of k are in the reciprocal axes of the conventional cell."], "caution": "The crystal's structure or ground state is in some doubt; see the notes after the results.", "values": {"electron_mass_mₑ": 0.21, "electron_masses_by_direction_mₑ": {"along [101]": 0.072, "along b": 6.1, "along [10−1]": 8.4}, "electron_density_of_states_mass_mₑ": 2.1, "effective_density_of_conduction_states_at_300_K_per_cm3": 7.7e+19, "conduction_bottom_at": "near k = (0.25, 0, −0.26)", "distance_to_the_next_conduction_band_eV": 0.0, "hole_mass_mₑ": 0.26, "hole_masses_by_direction_mₑ": {"along [101]": 0.092, "along b": 2.8, "along [10−1]": 5.9}, "hole_density_of_states_mass_mₑ": 2.1, "effective_density_of_valence_states_at_300_K_per_cm3": 7.7e+19, "valence_top_at": "zone-boundary point k = (0.5, 0.5, −0.5)", "distance_to_the_next_valence_band_eV": 0.0}, "structure": {"cell": {"a": 6.898, "b": 11.796, "c": 6.855, "beta": 115.7}, "sites": [["Ga", "4e", 0.0984, 0.2242, 0.4618], ["Te", "4e", 0.2452, 0.5154, 0.6811], ["S", "4e", 0.1262, 0.7401, 0.8815], ["S", "4e", 0.2479, 0.0468, 0.5145], ["S", "4e", 0.38, 0.1484, 0.0781]], "relaxed_in": "r²SCAN+rVV10", "starting_structure": "a calculated one from the Alexandria database"}, "ground_state": {"method": "r²SCAN+rVV10", "program": "dft", "energy_above_hull_meV_per_atom": 53, "magnetic_order": "none"}, "notes_on_the_results": {"notes": ["The conduction band comes within 0.02 eV of its bottom at the zone-boundary point k = (0.5, 0.5, −0.5) too.", "Two bands meet at the valence top, to within 5 meV.", "The remaining notes are on the crystal's structure and ground state.", "In r²SCAN+rVV10, a gap as narrow as this crystal's is often half the real one, or less."]}, "run_times": {"this_property": ["r²SCAN+rVV10 single point with band energies, 7 runs (20 atoms, 48 k-points): from 9 s (bands at 2 k-points) to 44 s (bands at 320 k-points) on 16 vCPUs (AMD EPYC), summing to 3.4 min.", "BoltzTraP2, band interpolation and Boltzmann transport (20 atoms, 4 bands, 684 irreducible k-points): 18 s on 4 vCPUs (AMD EPYC).", "Together these used 56 vCPU-minutes."]}}